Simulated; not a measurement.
{"formula": "MgHg3S4", "space_group": "P-43m", "property": "point defect", "of": {"defect": "interstitial H"}, "method": {"name": "HSE06 supercell at one k-point, with the atoms held where r²SCAN+rVV10 left them after a search in PBEsol, and corrected for its size", "program": "VASP 6.6.1, with our DFT code for the band gap and the permittivities, and pydefect 0.10.1 for the correction", "known_error": "Hydrogen's levels were 0.09 eV from measured ones on average in eight semiconductors."}, "notes": ["Charges from +1 to −1 were calculated, in a supercell of 48 atoms whose images lie 10.1 Å apart. There, at one mean-value k-point, away from Γ, VASP relaxed eleven defect structures with PBEsol, and then, with r²SCAN+rVV10, the best at each charge that the defect held. A relaxation stops, often at its first step in the second functional, once it is predicted to gain under 4 meV more in the first or 8 meV in the second, and that gain is counted. One that runs out of steps may have up to 50 meV left. The size correction (after Kumagai and Oba) uses a static permittivity of 16.6.", "Only its likeliest places were calculated, so a lower one may have been missed. Only the nearest neighbours are listed, so longer bonds may be left out.", "A shallow level's depth isn't the hybrid's own, since the model takes its mass and permittivity from the study in r²SCAN.", "The remaining notes are on the crystal's structure and ground state.", "Without spin–orbit coupling, a narrow gap in r²SCAN+rVV10 of a compound of Sb, Te, Hg or Tl can be too wide as well as too narrow."], "structure": {"cell": {"a": 5.83}, "sites": [["Mg", "1a", 0, 0, 0], ["Hg", "3c", 0, 0.5, 0.5], ["S", "4e", 0.2422, 0.2422, 0.2422]], "relaxed_in": "r²SCAN+rVV10", "starting_structure": "a calculated one from the Alexandria database"}, "values": {"host_band_gap_eV": 1.37, "stable_charges": [1, 0], "transition_levels": [{"charges": "+1/0", "above_valence_band_eV": 1.37, "below_conduction_band_eV": 0.0, "kind": "shallow donor"}]}, "ground_state": {"method": "r²SCAN+rVV10", "program": "our DFT code", "energy_above_hull_meV_per_atom": 54, "magnetic_order": "none"}, "notes_on_the_results": {"notes": ["VASP then ran HSE06 on two of the defect's structures and on the perfect cell, with the atoms held. Those are the states that were stable in r²SCAN or might become so, and the hybrid hasn't tested any other charge. The valence-band top is the perfect cell's highest level, moved by r²SCAN's step from its k-point to the true top, and the gap of 1.4 eV is HSE06's by our DFT code. These values leave out spin–orbit coupling, which narrows the ground state's gap by 0.03 eV.", "As the Fermi level rises through the gap, the defect's charge goes from +1 to 0. (+1/0) is shallow: no deeper state of its electron was found, and a hydrogen-like model with a calculated band mass of 0.12 free-electron masses binds it by under 0.01 eV. No negative state was found to be stable in the gap.", "Counting from the valence-band top, the study from r²SCAN+rVV10's energies, in the same gap, has (+1/0) shallow, under 0.01 eV from the conduction-band bottom by a hydrogen-like model.", "At a charge of +1, it has 1 S at 1.35 Å, and one Hg atom has moved 0.8 Å away from it."]}, "run_times": {"this_property": ["Our DFT code, r²SCAN single point, 2 runs (8 atoms): 7 s (54 k-points) and 13 s (256 k-points) on 4 vCPUs (Intel Xeon).", "Our DFT code, r²SCAN single point with band energies, 2 runs (8 atoms, 108 k-points): 5 s (bands at 3 k-points) and 9 s (bands at 51 k-points) on 4 vCPUs.", "Our DFT code, HSE06 single point (8 atoms, 5×5×5 k-mesh): 22 s on 16 vCPUs (AMD EPYC).", "Our DFT code, r²SCAN single point with band energies (8 atoms, 5×5×5 k-mesh, bands at 4 k-points): 6 s on 4 vCPUs (AMD EPYC).", "Our DFT code, r²SCAN DFPT Γ-point phonons, permittivity and Born charges with their ground state (8 atoms, 108 k-points, 9×9×9 k-mesh for the density and further k-points of its own for the field's response): 50 s on 16 vCPUs (AMD EPYC).", "pydefect, finite-size charge corrections, 13 runs: 2 to 3 s each on 4 vCPUs (AMD EPYC), summing to 30 s.", "Its runs, timed or not, include those on the perfect crystal, and the semilocal search for the defect's structures."]}}